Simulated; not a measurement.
{"material": "R-3m MoB₂(10-11) on R-3m PtCoO₂(01-12)", "family": "joints between two conductors", "design": {"substrate": "PtCoO2", "film": "MoB2", "fit": 1}, "method": "One abrupt interface between two stoichiometric slabs in vacuum, at 0 K, with the film strained to the substrate. Indices are on the axes of each space group's standard setting. Each crystal was relaxed beforehand in r²SCAN+rVV10 in VASP. The learned potential PET-MAD ranked its faces and endings, and with D3 chose the arrangement, and but for magnetic metals and some other magnets set the film's thinning and inner displacements and each slab's far face, which DFT holds as they are. r²SCAN+rVV10 in our DFT code (PAW, 480 eV, dipole correction) relaxed up to 6 Å on each side of the interface, and the same atoms of each slab alone, for up to three pairs of endings. The values are those of the pair with the highest work of separation less the cost of its two cuts, which is the potential's less what the bare slabs gain in DFT.", "check_against_measurements": {"summary": "The works were compared with published values for 30 pairs. The 6 pairs of solid elements, whose values rest on estimated surface energies, were 0.27 J/m² off (root mean square), but the 24 of a metal on a carbide, nitride or boride, mostly measured as liquid drops and then raised by 28% (the median by which the solid metals' calculated surface energies exceed their liquids' measured surface tensions), were 1.3 J/m² too high on average, and their differences hardly beat predicting none (1.15 against 1.26 J/m²). The work functions of 41 faces, nearly all of elements, were 0.31 eV off, and 0.11 eV too low on average. Works between other compounds, and the distance, are unchecked. About a fifth of the library was added after this comparison: most of its magnets, ordered alloys and semimetals, every crystal of over 24 atoms, and those with Pr, Nd or a noble gas.", "properties": {"work of separation": {"bar": "missed, with an error in a change of 1.18 J/m², against a bar of 0.45 and 1.44 for predicting no change", "least_change_taken_as_resolved": "1.45 J/m²"}, "contact potential": {"bar": "missed, with an error in a change of 0.41 eV, against a bar of 0.30 and 0.82 for predicting no change", "least_change_taken_as_resolved": "0.45 eV"}}}, "warnings": ["Nothing tests how far the two crystals would react in time, or whether this interface could be grown. Other faces, endings or oxygen contents can give very different values."], "substrate": {"formula": "PtCoO2", "space_group": "R-3m", "lattice_lengths_A": [2.815, 2.815, 17.819], "face": "(01-12)", "cells_in_the_ending": 1, "outer_planes_before_relaxing": "O, PtCo at 0.5 Å, O at 1.1 Å, O at 2.4 Å", "on_the_relaxed_bare_face": "each element's outermost atom lies at a depth of 0.0 Å for O, 0.5 Å for Co and 0.6 Å for Pt", "bare_work_function_eV": 4.97}, "film": {"formula": "MoB2", "space_group": "R-3m", "lattice_lengths_A": [3.009, 3.009, 20.905], "face": "(10-11)", "cells_in_the_ending": 1, "outer_planes_before_relaxing": "B, MoB at 0.5 Å, MoB at 1.2 Å, B at 1.7 Å", "on_the_relaxed_bare_face": "each element's outermost atom lies at a depth of 0.0 Å for B and 0.7 Å for Mo", "note": "The lattice lengths are the unstrained crystal's, and the bare levels the strained film's.", "bare_work_function_eV": 5.12}, "fit": "4 cells of MoB₂(10-11) on 5 of PtCoO₂(01-12), with [1-210] along [01-1-1], in 86.7 Å² and 220 atoms; the film is strained by +2.3% and +0.2% in the plane and −0.4% along its normal", "values": {"work_of_separation_J_per_m2": 3.07, "shortest_distance_across_A": 1.39, "contact_potential_eV": 0.15}, "standard_errors": {"work_of_separation_J_per_m2": 0.01, "contact_potential_eV": 0.38, "shortest_distance_across_A": 0.06}, "definitions": {"work_of_separation_J_per_m2": "The energy to part the interface into two relaxed slabs, with the film still strained.", "shortest_distance_across_A": "The shortest distance between an atom of the substrate and one of the film.", "contact_potential_eV": "The film's work function less the substrate's, on the bare faces that join.", "standard_errors": "Rough allowances for tied endings, a field in a slab, charge in r²SCAN's bands or a semimetal's gap on the k-mesh. They aren't statistical, and leave out the method's own error."}, "search": ["the learned potential PET-MAD, with D3's dispersion, relaxed 48 placings of 3 pairs of endings, and has a work of separation of 3.17 J/m² for this one", "PtCoO₂ ends, before relaxing and in one cell of its face, in O, PtCo at 0.5 Å, O at 1.1 Å, O at 2.4 Å", "MoB₂ ends, before relaxing and in one cell of its face, in B, MoB at 0.5 Å, MoB at 1.2 Å, B at 1.7 Å"], "other_endings": ["in the same DFT with MoB₂ ending in MoB, MoB at 0.8 Å, B at 1.3 Å, B at 2.2 Å, which ranks 0.14 J/m² behind: contact potential −0.61 eV and work of separation 3.04 J/m², with a bare work function of 4.36 eV for MoB₂ and B–O nearest across (its joined cell's furthest atom, of B, moved 0.28 Å)", "in the same DFT with MoB₂ ending in B, B at 0.9 Å, MoB at 1.4 Å, MoB at 2.1 Å, which ranks 1.10 J/m² behind: contact potential +0.21 eV and work of separation 2.11 J/m², with a bare work function of 5.18 eV for MoB₂ and B–O nearest across (its joined cell's furthest atom, of B, moved 0.75 Å)", "another pair of endings ties with the first, in this ranking or in the potential's alone, so its values could have come first"], "bonding": "shortest distance across 1.39 Å (B–O, the film's atom first); contacts within 1.17 times their covalent radii and 0.7 Å of both atoms' shortest: B–O 2.3 per nm² at 1.39–1.48 Å, B–Co 2.3 per nm² at 1.88–2.13 Å, Mo–O 3.5 per nm² at 2.10–2.40 Å, B–Pt 4.6 per nm² at 2.14–2.35 Å, Mo–Co 2.3 per nm² at 2.57–2.78 Å, Mo–Pt 1.2 per nm² at 2.71 Å", "structure": {"cell_A": [[0.0, 6.158, 0.0], [-14.077, 0.0, 0.0], [0.0, 0.0, 38.4]], "symbols": "O Co Pt O O Co Pt O O Co Pt O O Co Pt O O Co Pt O O Co Pt O O Co Pt O O Co Pt O O Co Pt O O Co Pt O O Co Pt O O Co Pt O O Co Pt O O Co Pt O O Co Pt O O Co Pt O O Co Pt O O Co Pt O O Co Pt O O Co Pt O O Co Pt O O Co Pt O O Co Pt O O Co Pt O O Co Pt O B B Mo Mo B B B B Mo Mo B B B B Mo Mo B B B B Mo Mo B B B B Mo Mo B B B B Mo Mo B B B B Mo Mo B B B B Mo Mo B B B B Mo Mo B B B B Mo Mo B B B B Mo Mo B B B B Mo Mo B B B B Mo Mo B B B B Mo Mo B B B B Mo Mo B B B B Mo Mo B B B B Mo Mo B B B B Mo Mo B B B B Mo Mo B B B B Mo Mo B B", "substrate_atoms": 100, "positions_from_the_learned_potential_A": [[-9.85, 2.41, 7.46], [-11.26, 3.49, 7.97], [-9.85, 0.53, 8.01], [-9.85, 4.72, 8.42], [-11.26, 3.09, 9.77], [-9.85, 4.24, 10.27], [-11.26, 1.15, 10.32], [-11.26, 5.38, 10.81], [-9.85, 3.73, 12.1], [-11.26, 4.87, 12.62], [-9.85, 1.79, 12.62], [-9.86, 6.01, 13.16], [-11.25, 4.35, 14.45], [-9.87, 5.51, 15.0], [-11.24, 2.41, 14.97], [-11.26, 0.49, 15.52], [-9.87, 5.0, 16.88], [-11.31, 6.09, 17.49], [-9.9, 3.06, 17.49], [-9.89, 1.07, 17.94], [-7.04, 2.41, 7.46], [-8.44, 3.49, 7.97], [-7.04, 0.53, 8.01], [-7.04, 4.72, 8.42], [-8.45, 3.09, 9.77], [-7.04, 4.24, 10.27], [-8.45, 1.15, 10.32], [-8.45, 5.38, 10.81], [-7.04, 3.73, 12.1], [-8.45, 4.87, 12.62], [-7.04, 1.79, 12.62], [-7.04, 6.02, 13.14], [-8.44, 4.39, 14.45], [-7.04, 5.55, 14.96], [-8.46, 2.45, 14.95], [-8.47, 0.53, 15.43], [-7.04, 5.05, 16.77], [-8.46, 0.02, 17.33], [-7.0, 3.11, 17.23], [-7.01, 1.17, 17.72], [-4.22, 2.41, 7.46], [-5.63, 3.49, 7.97], [-4.22, 0.53, 8.01], [-4.22, 4.72, 8.42], [-5.63, 3.09, 9.77], [-4.22, 4.24, 10.27], [-5.63, 1.15, 10.32], [-5.63, 5.38, 10.81], [-4.22, 3.73, 12.1], [-5.63, 4.87, 12.62], [-4.22, 1.79, 12.62], [-4.23, 6.02, 13.15], [-5.63, 4.39, 14.45], [-4.22, 5.54, 14.98], [-5.61, 2.46, 14.97], [-5.62, 0.54, 15.5], [-4.22, 5.09, 16.84], [-5.65, 0.03, 17.35], [-4.21, 3.21, 17.43], [-4.23, 1.19, 17.98], [-1.41, 2.41, 7.46], [-2.81, 3.49, 7.97], [-1.41, 0.53, 8.01], [-1.41, 4.72, 8.42], [-2.81, 3.09, 9.77], [-1.41, 4.24, 10.27], [-2.82, 1.15, 10.32], [-2.81, 5.38, 10.81], [-1.41, 3.73, 12.1], [-2.82, 4.87, 12.62], [-1.41, 1.79, 12.62], [-1.41, 6.02, 13.13], [-2.83, 4.39, 14.44], [-1.43, 5.53, 14.93], [-2.83, 2.46, 14.97], [-2.83, 0.54, 15.47], [-1.49, 5.05, 16.72], [-2.83, 0.01, 17.39], [-1.4, 3.16, 17.3], [-1.37, 1.15, 17.71], [-12.67, 2.41, 7.46], [-14.07, 3.49, 7.97], [-12.67, 0.53, 8.01], [-12.67, 4.72, 8.42], [-14.08, 3.09, 9.77], [-12.67, 4.24, 10.27], [-0.0, 1.15, 10.32], [-14.08, 5.38, 10.81], [-12.67, 3.73, 12.1], [0.0, 4.87, 12.62], [-12.67, 1.79, 12.62], [-12.67, 6.01, 13.16], [-0.01, 4.37, 14.44], [-12.66, 5.5, 14.98], [-14.08, 2.44, 14.94], [-14.07, 0.5, 15.43], [-12.65, 4.93, 16.81], [-0.03, 6.06, 17.26], [-12.65, 2.95, 17.29], [-12.79, 0.98, 17.91], [-6.74, 2.78, 30.94], [-3.56, 2.78, 30.3], [-1.2, 2.78, 30.24], [-5.27, 1.24, 29.98], [-2.96, 1.24, 29.84], [-6.88, 2.78, 29.25], [-6.95, 1.24, 28.41], [-3.83, 1.24, 28.07], [-1.62, 1.24, 27.76], [-5.52, 2.78, 27.39], [-3.31, 2.78, 27.13], [-7.23, 1.24, 26.71], [-7.29, 2.78, 25.86], [-4.16, 2.77, 25.47], [-1.95, 2.79, 25.2], [-5.85, 1.23, 24.81], [-3.64, 1.25, 24.54], [-7.55, 2.78, 24.15], [-7.62, 1.24, 23.29], [-4.49, 1.23, 22.89], [-2.28, 1.24, 22.61], [-6.19, 2.77, 22.23], [-3.97, 2.76, 21.96], [-7.89, 1.25, 21.57], [-7.99, 2.77, 20.65], [-4.83, 2.71, 20.31], [-2.61, 2.84, 20.11], [-6.59, 1.19, 19.75], [-4.27, 1.2, 19.45], [-1.35, 1.23, 19.09], [-13.78, 4.32, 30.94], [-10.6, 4.32, 30.3], [-8.24, 4.32, 30.24], [-12.31, 2.78, 29.98], [-9.99, 2.78, 29.84], [-13.92, 4.32, 29.25], [-13.99, 2.78, 28.41], [-10.87, 2.78, 28.07], [-8.66, 2.78, 27.76], [-12.56, 4.32, 27.39], [-10.35, 4.32, 27.13], [-0.19, 2.78, 26.71], [-0.25, 4.32, 25.86], [-11.2, 4.31, 25.47], [-8.99, 4.33, 25.2], [-12.89, 2.77, 24.81], [-10.68, 2.79, 24.54], [-0.51, 4.32, 24.15], [-0.58, 2.78, 23.3], [-11.52, 2.79, 22.9], [-9.31, 2.79, 22.62], [-13.22, 4.32, 22.25], [-11.01, 4.33, 22.0], [-0.86, 2.79, 21.59], [-0.89, 4.34, 20.7], [-11.88, 4.34, 20.32], [-9.66, 4.31, 20.15], [-13.56, 2.83, 19.8], [-11.36, 2.87, 19.48], [-8.24, 3.02, 18.94], [-6.74, 5.86, 30.94], [-3.56, 5.86, 30.3], [-1.2, 5.86, 30.24], [-5.27, 4.32, 29.98], [-2.96, 4.32, 29.84], [-6.88, 5.86, 29.25], [-6.95, 4.32, 28.41], [-3.83, 4.32, 28.07], [-1.62, 4.32, 27.76], [-5.52, 5.86, 27.39], [-3.31, 5.86, 27.13], [-7.23, 4.32, 26.71], [-7.29, 5.86, 25.86], [-4.16, 5.85, 25.47], [-1.95, 5.86, 25.2], [-5.85, 4.31, 24.81], [-3.64, 4.33, 24.54], [-7.55, 5.86, 24.15], [-7.61, 4.32, 23.3], [-4.49, 4.31, 22.89], [-2.28, 4.31, 22.62], [-6.17, 5.85, 22.26], [-3.97, 5.84, 21.96], [-7.87, 4.3, 21.59], [-7.96, 5.84, 20.76], [-4.81, 5.81, 20.25], [-2.59, 5.8, 20.11], [-6.5, 4.3, 19.78], [-4.29, 4.22, 19.51], [-1.05, 4.39, 19.01], [-13.78, 1.24, 30.94], [-10.6, 1.24, 30.3], [-8.24, 1.24, 30.24], [-12.31, 5.86, 29.98], [-9.99, 5.86, 29.84], [-13.92, 1.24, 29.25], [-13.99, 5.86, 28.41], [-10.87, 5.86, 28.07], [-8.66, 5.86, 27.76], [-12.56, 1.24, 27.39], [-10.35, 1.24, 27.13], [-0.19, 5.86, 26.71], [-0.25, 1.24, 25.86], [-11.2, 1.23, 25.47], [-8.99, 1.25, 25.2], [-12.89, 5.85, 24.81], [-10.68, 5.87, 24.54], [-0.51, 1.24, 24.15], [-0.57, 5.86, 23.29], [-11.52, 5.87, 22.9], [-9.31, 5.87, 22.63], [-13.21, 1.27, 22.24], [-10.98, 1.26, 21.96], [-0.82, 5.87, 21.57], [-0.91, 1.26, 20.7], [-11.82, 1.29, 20.33], [-9.63, 1.24, 20.04], [-13.5, 5.95, 19.73], [-11.3, 5.84, 19.6], [-8.23, 5.72, 19.14]], "relaxed_positions_A": [[-9.85, 2.41, 7.46], [-11.26, 3.49, 7.97], [-9.85, 0.53, 8.01], [-9.85, 4.72, 8.42], [-11.26, 3.09, 9.77], [-9.85, 4.24, 10.27], [-11.26, 1.15, 10.32], [-11.26, 5.38, 10.81], [-9.85, 3.73, 12.1], [-11.26, 4.87, 12.62], [-9.85, 1.79, 12.62], [-9.86, 6.02, 13.16], [-11.25, 4.35, 14.45], [-9.86, 5.51, 15.01], [-11.24, 2.4, 14.96], [-11.26, 0.49, 15.52], [-9.85, 5.0, 16.88], [-11.31, 6.09, 17.52], [-9.86, 3.05, 17.45], [-9.88, 1.1, 17.95], [-7.04, 2.41, 7.46], [-8.44, 3.49, 7.97], [-7.04, 0.53, 8.01], [-7.04, 4.72, 8.42], [-8.45, 3.09, 9.77], [-7.04, 4.24, 10.27], [-8.45, 1.15, 10.32], [-8.45, 5.38, 10.81], [-7.04, 3.73, 12.1], [-8.45, 4.87, 12.62], [-7.04, 1.79, 12.62], [-7.04, 6.02, 13.14], [-8.44, 4.38, 14.45], [-7.04, 5.55, 14.96], [-8.46, 2.44, 14.93], [-8.46, 0.53, 15.45], [-7.04, 5.06, 16.77], [-8.45, 0.02, 17.37], [-7.0, 3.11, 17.23], [-6.97, 1.19, 17.76], [-4.22, 2.41, 7.46], [-5.63, 3.49, 7.97], [-4.22, 0.53, 8.01], [-4.22, 4.72, 8.42], [-5.63, 3.09, 9.77], [-4.22, 4.24, 10.27], [-5.63, 1.15, 10.32], [-5.63, 5.38, 10.81], [-4.22, 3.73, 12.1], [-5.63, 4.87, 12.62], [-4.22, 1.79, 12.62], [-4.23, 6.02, 13.15], [-5.63, 4.39, 14.45], [-4.22, 5.55, 14.98], [-5.61, 2.46, 14.96], [-5.62, 0.54, 15.49], [-4.21, 5.09, 16.83], [-5.64, 0.03, 17.35], [-4.21, 3.21, 17.42], [-4.24, 1.21, 17.98], [-1.41, 2.41, 7.46], [-2.81, 3.49, 7.97], [-1.41, 0.53, 8.01], [-1.41, 4.72, 8.42], [-2.81, 3.09, 9.77], [-1.41, 4.24, 10.27], [-2.82, 1.15, 10.32], [-2.81, 5.38, 10.81], [-1.41, 3.73, 12.1], [-2.82, 4.87, 12.62], [-1.41, 1.79, 12.62], [-1.41, 6.03, 13.12], [-2.83, 4.39, 14.44], [-1.42, 5.54, 14.93], [-2.83, 2.46, 14.94], [-2.83, 0.55, 15.46], [-1.48, 5.06, 16.72], [-2.83, 0.04, 17.4], [-1.42, 3.17, 17.26], [-1.36, 1.19, 17.72], [-12.67, 2.41, 7.46], [-14.07, 3.49, 7.97], [-12.67, 0.53, 8.01], [-12.67, 4.72, 8.42], [-14.08, 3.09, 9.77], [-12.67, 4.24, 10.27], [-0.0, 1.15, 10.32], [-14.08, 5.38, 10.81], [-12.67, 3.73, 12.1], [0.0, 4.87, 12.62], [-12.67, 1.79, 12.62], [-12.67, 6.02, 13.16], [-0.0, 4.37, 14.44], [-12.65, 5.5, 14.99], [-14.06, 2.43, 14.93], [-14.06, 0.5, 15.44], [-12.66, 4.92, 16.83], [-0.03, 6.07, 17.28], [-12.65, 2.95, 17.3], [-12.78, 1.0, 17.88], [-6.77, 2.76, 31.0], [-3.58, 2.76, 30.36], [-1.23, 2.76, 30.29], [-5.29, 1.22, 30.03], [-2.98, 1.22, 29.89], [-6.91, 2.76, 29.3], [-6.98, 1.22, 28.47], [-3.86, 1.22, 28.12], [-1.65, 1.22, 27.81], [-5.54, 2.76, 27.44], [-3.34, 2.76, 27.18], [-7.25, 1.22, 26.77], [-7.31, 2.76, 25.92], [-4.19, 2.75, 25.52], [-1.98, 2.77, 25.26], [-5.87, 1.21, 24.86], [-3.67, 1.23, 24.59], [-7.58, 2.76, 24.2], [-7.64, 1.22, 23.34], [-4.5, 1.21, 22.94], [-2.29, 1.21, 22.65], [-6.2, 2.75, 22.27], [-3.99, 2.74, 22.0], [-7.9, 1.23, 21.62], [-8.01, 2.75, 20.71], [-4.86, 2.69, 20.34], [-2.62, 2.81, 20.14], [-6.6, 1.18, 19.83], [-4.3, 1.18, 19.47], [-1.4, 1.14, 19.1], [-13.81, 4.3, 31.0], [-10.62, 4.3, 30.36], [-8.27, 4.3, 30.29], [-12.33, 2.76, 30.03], [-10.02, 2.76, 29.89], [-13.95, 4.3, 29.3], [-14.02, 2.76, 28.47], [-10.89, 2.76, 28.12], [-8.69, 2.76, 27.81], [-12.58, 4.3, 27.44], [-10.38, 4.3, 27.18], [-0.21, 2.76, 26.77], [-0.28, 4.3, 25.92], [-11.23, 4.29, 25.52], [-9.02, 4.31, 25.26], [-12.91, 2.75, 24.86], [-10.7, 2.77, 24.59], [-0.54, 4.3, 24.2], [-0.61, 2.76, 23.35], [-11.54, 2.77, 22.95], [-9.33, 2.77, 22.66], [-13.24, 4.31, 22.28], [-11.02, 4.31, 22.04], [-0.87, 2.76, 21.63], [-0.92, 4.32, 20.75], [-11.9, 4.33, 20.38], [-9.68, 4.29, 20.15], [-13.57, 2.84, 19.85], [-11.37, 2.83, 19.57], [-8.24, 2.99, 19.0], [-6.77, 5.84, 31.0], [-3.58, 5.84, 30.36], [-1.23, 5.84, 30.29], [-5.29, 4.3, 30.03], [-2.98, 4.3, 29.89], [-6.91, 5.84, 29.3], [-6.98, 4.3, 28.47], [-3.86, 4.3, 28.12], [-1.65, 4.3, 27.81], [-5.54, 5.84, 27.44], [-3.34, 5.84, 27.18], [-7.25, 4.3, 26.77], [-7.31, 5.84, 25.92], [-4.19, 5.83, 25.52], [-1.98, 5.85, 25.26], [-5.87, 4.29, 24.86], [-3.67, 4.31, 24.59], [-7.58, 5.84, 24.2], [-7.64, 4.3, 23.35], [-4.5, 4.29, 22.94], [-2.29, 4.29, 22.66], [-6.18, 5.83, 22.3], [-4.0, 5.82, 22.0], [-7.9, 4.29, 21.64], [-7.98, 5.83, 20.8], [-4.83, 5.8, 20.27], [-2.61, 5.78, 20.14], [-6.56, 4.26, 19.84], [-4.3, 4.2, 19.54], [-1.08, 4.31, 19.04], [-13.81, 1.22, 31.0], [-10.62, 1.22, 30.36], [-8.27, 1.22, 30.29], [-12.33, 5.84, 30.03], [-10.02, 5.84, 29.89], [-13.95, 1.22, 29.3], [-14.02, 5.84, 28.47], [-10.89, 5.84, 28.12], [-8.69, 5.84, 27.81], [-12.58, 1.22, 27.44], [-10.38, 1.22, 27.18], [-0.21, 5.84, 26.77], [-0.28, 1.22, 25.92], [-11.23, 1.21, 25.52], [-9.02, 1.23, 25.26], [-12.91, 5.83, 24.86], [-10.7, 5.85, 24.59], [-0.54, 1.22, 24.2], [-0.6, 5.84, 23.34], [-11.54, 5.85, 22.94], [-9.33, 5.85, 22.67], [-13.23, 1.25, 22.29], [-11.0, 1.24, 22.01], [-0.84, 5.85, 21.61], [-0.91, 1.24, 20.72], [-11.85, 1.26, 20.38], [-9.65, 1.22, 20.1], [-13.53, 5.89, 19.78], [-11.33, 5.82, 19.63], [-8.23, 5.71, 19.18]], "largest_force_eV_per_A": 0.065}, "run_times": ["structure search with the learned potential PET-MAD and D3 (220 atoms): 525 s on 16 vCPUs (Intel Xeon).", "r²SCAN+rVV10 relaxation of a slab in our DFT code, 7 runs (100 to 220 atoms): 236 to 2,689 s each on 16 vCPUs (Intel Xeon).", "r²SCAN+rVV10 single point of a slab in our DFT code, 7 runs (100 to 220 atoms): 138 to 741 s each on 16 vCPUs (Intel Xeon)."]}